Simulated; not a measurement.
{"material": "amorphous Ti₀.₇Ta₀.₃O₁.₅₆N₀.₃₉ on GaSb", "family": "amorphous insulators on silicon, germanium and other cubic channels", "design": {"channel": "GaSb", "host": "Ti", "guest": "Ta", "share": 0.3, "nitrogen": 0.2}, "what": "one cell of amorphous Ti₀.₇Ta₀.₃O₁.₅₆N₀.₃₉", "formula": "Ta11Ti26N15O57", "method": "Quenched from the melt with the learned potential PET-MAD, which also gave the vibrations, and relaxed with its cell in r²SCAN (our DFT code). The gap with vibrations is from one snapshot, so its difference from the gap at rest is noisy. A gap is at Γ. It passes over one filled level for every 20 anions, and up to as many empty ones that are spread over fewer than ten atoms. The number of empty levels that are passed over is 0 in r²SCAN, 0 in HSE06, and in dielectric-dependent PBE0 0 at rest and 1 in the snapshot. So those four gaps may not all end on the same level. With no empty level passed over in each, and the same filled ones, the gaps would be 2.69, 3.65, 4.10 and 3.62 eV. Our DFT code is version 0.2.0, and VASP is version 6.6.1, in our patched build r10. PET-MAD gives forces in two ways, as the gradient of its energy and by a quicker direct prediction, which needn't agree with it. This cell was quenched with the gradient, and the glasses in the method's own check against measurements with the direct forces. The optical permittivity is from r²SCAN in VASP.", "check_against_measurements": {"summary": "This method failed its check, against internal photoemission from one group on 12 channels and photoemission from seven groups on silicon. Between channels, a change in the insulator's conduction edge over the channel's valence edge was 0.68 eV off (root mean square), where 0.5 was allowed and predicting no change gives 0.70. A change of insulator was 0.69 eV off for electrons, against 0.64, and 0.87 for holes, against 0.92. Without silica, both were about twice as far off as predicting no change. Against internal photoemission, the conduction edges of insulators other than silica lay 0.5 eV too low on silicon, on average, and 0.5 eV too high on germanium. Barriers for holes were 0.7 eV too high on average, and Al₂O₃'s and HfO₂'s on silicon 0.9 to 2.3 eV too high. Nine of the alloy channels weren't compared, SiGe among them. The channel's gap, which the barrier for electrons subtracts, is unchecked, as are the density, the permittivity and the bonds.", "properties": {}}, "caveats": ["By our own rule, a cell is partly crystallised if its cations' strongest Bragg peak is over half a perfect crystal's. Glassy ones have 0.15 to 0.4 of it, and some lie between.", "The hybrid's gaps of these glasses can miss those of real films by about 2 eV either way. Silica's is 9.9 eV against a measured 8.9 (Afanas'ev and Stesmans, 2000)."], "quench_ps": 14.1, "partly_crystallised": false, "density_g_cm3": 4.371, "optical_permittivity_zz": 4.681, "gap_ev": {"r2scan": 2.685, "hse06": 3.649, "dielectric_dependent_pbe0": 4.099, "dielectric_dependent_pbe0_with_vibrations": 3.704}, "cations": {"Ta": {"anions_around": 5.455, "median_bond_angstrom": 1.969}, "Ti": {"anions_around": 4.923, "median_bond_angstrom": 1.892}}, "largest_force_left_ev_angstrom": 0.022, "structure_from_learned_potential": {"lattice_angstrom": [[11.9, 0.0, 0.0], [0.0, 11.9, 0.0], [0.0, 0.0, 11.9]], "sites_fractional": [["Ti", 0.5741, 0.2887, 0.3536], ["O", 0.5833, 0.1749, 0.475], ["N", 0.3217, 0.5951, 0.0236], ["Ti", 0.2324, 0.8574, 0.1836], ["Ti", 0.2082, 0.126, 0.7358], ["Ti", 0.7026, 0.2908, 0.0931], ["O", 0.7722, 0.5773, 0.8627], ["Ti", 0.9797, 0.4887, 0.3482], ["Ti", 0.4079, 0.2026, 0.5563], ["O", 0.6572, 0.4327, 0.0521], ["Ta", 0.0325, 0.7625, 0.0744], ["N", 0.0815, 0.8553, 0.2231], ["O", 0.8979, 0.1281, 0.7491], ["Ta", 0.6491, 0.1282, 0.6157], ["Ti", 0.449, 0.2445, 0.9744], ["Ta", 0.6603, 0.0559, 0.9185], ["Ti", 0.8144, 0.7115, 0.2763], ["O", 0.3004, 1.0, 0.2192], ["Ti", 0.4314, 0.0418, 0.802], ["O", 0.368, 0.1713, 0.8579], ["O", 0.722, 0.7116, 0.4262], ["O", 0.1326, 0.0184, 0.3908], ["O", 0.9581, 0.9101, 0.0383], ["Ti", 0.3263, 0.2995, 0.1806], ["O", 0.9862, 0.4374, 0.4952], ["O", 0.771, 0.0747, 0.031], ["Ta", 0.0961, 0.3879, 0.8328], ["O", 0.6852, 0.7798, 0.218], ["O", 0.7572, 0.9348, 0.8659], ["N", 0.6097, 0.5316, 0.7244], ["N", 0.5082, 0.3729, 0.8519], ["O", 0.3832, 0.7665, 0.8511], ["O", 0.0111, 0.7272, 0.9158], ["O", 0.6058, 0.2067, 0.9954], ["Ti", 0.9162, 0.0431, 0.0866], ["O", 0.4396, 0.3192, 0.2945], ["O", 0.2767, 0.2103, 0.6333], ["N", 0.1972, 0.8043, 0.0391], ["O", 0.655, 0.2509, 0.2321], ["Ti", 0.3062, 0.8189, 0.7259], ["O", 0.5242, 0.5914, 0.9211], ["O", 0.0016, 0.3855, 0.2361], ["N", 0.0867, 0.5943, 0.3527], ["Ti", 0.2534, 0.0936, 0.3369], ["Ti", 0.9541, 0.0125, 0.6561], ["O", 0.8303, 0.5541, 0.3341], ["N", 0.8968, 0.8117, 0.3624], ["O", 0.1652, 0.7615, 0.7174], ["O", 0.4888, 0.1179, 0.6648], ["Ta", 0.7506, 0.6298, 0.7152], ["O", 0.5446, 0.9928, 0.216], ["O", 0.7761, 0.7795, 0.6299], ["Ta", 0.65, 0.467, 0.8937], ["O", 0.6346, 0.7419, 0.7684], ["O", 0.9265, 0.6363, 0.7055], ["Ti", 0.4905, 0.4291, 0.7025], ["N", 0.3019, 0.9804, 0.7532], ["O", 0.2298, 0.4435, 0.9002], ["O", 0.6851, 0.9351, 0.3974], ["O", 0.916, 0.0349, 0.2416], ["N", 0.3895, 0.5347, 0.7533], ["O", 0.9573, 0.8822, 0.7357], ["Ti", 0.3936, 0.4929, 0.916], ["N", 0.7897, 0.5252, 0.5885], ["O", 0.8502, 0.2888, 0.0974], ["O", 0.3938, 0.3749, 0.0395], ["O", 0.1798, 0.3336, 0.0973], ["O", 0.1326, 0.2338, 0.8174], ["Ti", 0.5923, 0.8672, 0.299], ["Ti", 0.3376, 0.7479, 0.0022], ["Ti", 0.821, 0.2579, 0.752], ["Ti", 0.4352, 0.0127, 0.1191], ["N", 0.3917, 0.1727, 0.1067], ["O", 0.2254, 0.226, 0.2778], ["Ta", 0.0159, 0.311, 0.0939], ["Ti", 0.0207, 0.7474, 0.7685], ["O", 0.1015, 0.6067, 0.0992], ["Ta", 0.2381, 0.5942, 0.3173], ["O", 0.5589, 0.5915, 0.5076], ["Ta", 0.7963, 0.866, 0.4884], ["O", 0.4023, 0.8568, 0.0958], ["O", 0.9047, 0.7029, 0.153], ["O", 0.6772, 0.1479, 0.7894], ["Ta", 0.9975, 0.9423, 0.3396], ["O", 0.4603, 0.3432, 0.5685], ["O", 0.7484, 0.2532, 0.6167], ["Ti", 0.4896, 0.6576, 0.7659], ["O", 0.3269, 0.6, 0.4482], ["N", 0.9283, 0.969, 0.5029], ["O", 0.5659, 0.9577, 0.7813], ["O", 0.0954, 0.4969, 0.712], ["O", 0.6497, 0.4136, 0.3967], ["O", 0.2709, 0.4772, 0.2148], ["O", 0.0988, 0.0592, 0.6581], ["Ti", 0.445, 0.6909, 0.4923], ["O", 0.5044, 0.0221, 0.9646], ["O", 0.0217, 0.1515, 0.0612], ["O", 0.9393, 0.3608, 0.7291], ["Ti", 0.6947, 0.8866, 0.7369], ["Ti", 0.1997, 0.5003, 0.062], ["Ta", 0.708, 0.551, 0.4563], ["N", 0.4168, 0.7523, 0.636], ["N", 0.0136, 0.4077, 0.9662], ["O", 0.7501, 0.3457, 0.8605], ["O", 0.2826, 0.7307, 0.2568], ["O", 0.4872, 0.7938, 0.3855], ["N", 0.7273, 0.9909, 0.6104], ["O", 0.3635, 0.1183, 0.4372], ["Ti", 0.9601, 0.4848, 0.6353]]}, "structure_after_r2scan": {"lattice_angstrom": [[12.012, 0.26, -0.045], [0.26, 11.716, 0.024], [-0.045, 0.024, 11.768]], "sites_fractional": [["Ti", 0.5888, 0.284, 0.3459], ["O", 0.5907, 0.1771, 0.47], ["N", 0.3215, 0.6022, 0.0233], ["Ti", 0.2205, 0.8669, 0.1882], ["Ti", 0.1998, 0.1205, 0.719], ["Ti", 0.7186, 0.2651, 0.0866], ["O", 0.7696, 0.565, 0.8702], ["Ti", 0.9823, 0.4897, 0.3493], ["Ti", 0.4034, 0.2002, 0.5488], ["O", 0.6656, 0.4154, 0.0614], ["Ta", 0.0247, 0.781, 0.072], ["N", 0.0721, 0.8573, 0.2248], ["O", 0.8935, 0.1226, 0.7621], ["Ta", 0.6497, 0.1291, 0.6158], ["Ti", 0.4469, 0.2463, 0.9743], ["Ta", 0.6554, 0.0552, 0.9199], ["Ti", 0.813, 0.7183, 0.2677], ["O", 0.2945, 0.0051, 0.2185], ["Ti", 0.4307, 0.0421, 0.7961], ["O", 0.376, 0.1765, 0.85], ["O", 0.7178, 0.7178, 0.4181], ["O", 0.1286, 0.0216, 0.3899], ["O", 0.9525, 0.929, 0.0368], ["Ti", 0.3307, 0.3031, 0.1855], ["O", 0.9862, 0.4241, 0.4921], ["O", 0.7708, 0.0946, 0.0256], ["Ta", 0.1006, 0.3888, 0.8322], ["O", 0.6801, 0.7854, 0.2099], ["O", 0.7556, 0.9299, 0.875], ["N", 0.611, 0.528, 0.7242], ["N", 0.512, 0.3718, 0.8574], ["O", 0.381, 0.7703, 0.8508], ["O", 0.0148, 0.7286, 0.9136], ["O", 0.5968, 0.2021, 0.0006], ["Ti", 0.921, 0.0726, 0.0879], ["O", 0.4518, 0.3163, 0.2941], ["O", 0.2665, 0.2032, 0.6118], ["N", 0.1892, 0.8192, 0.0394], ["O", 0.6718, 0.2329, 0.227], ["Ti", 0.3032, 0.818, 0.7217], ["O", 0.5277, 0.5882, 0.928], ["O", 0.0066, 0.3896, 0.2334], ["N", 0.0858, 0.5948, 0.3642], ["Ti", 0.2519, 0.0953, 0.3419], ["Ti", 0.9427, 0.0081, 0.6564], ["O", 0.8344, 0.5599, 0.3288], ["N", 0.8889, 0.8206, 0.3559], ["O", 0.1667, 0.7568, 0.717], ["O", 0.4878, 0.1126, 0.6544], ["Ta", 0.748, 0.6224, 0.7207], ["O", 0.5386, 0.9936, 0.2192], ["O", 0.7672, 0.7728, 0.6271], ["Ta", 0.6494, 0.4629, 0.9072], ["O", 0.6364, 0.7386, 0.7766], ["O", 0.9198, 0.6296, 0.7117], ["Ti", 0.4936, 0.4266, 0.7059], ["N", 0.3008, 0.9826, 0.7467], ["O", 0.2302, 0.4476, 0.9009], ["O", 0.673, 0.942, 0.4067], ["O", 0.9141, 0.0527, 0.2436], ["N", 0.3927, 0.5383, 0.7549], ["O", 0.9522, 0.8712, 0.729], ["Ti", 0.3922, 0.4955, 0.9183], ["N", 0.7909, 0.5243, 0.584], ["O", 0.8705, 0.2581, 0.1034], ["O", 0.3952, 0.3804, 0.0441], ["O", 0.1866, 0.3369, 0.0979], ["O", 0.1398, 0.2328, 0.8123], ["Ti", 0.5896, 0.8665, 0.3035], ["Ti", 0.3297, 0.7573, 0.0022], ["Ti", 0.8228, 0.2585, 0.7566], ["Ti", 0.4301, 0.0114, 0.1193], ["N", 0.3868, 0.1735, 0.1049], ["O", 0.2335, 0.2359, 0.2896], ["Ta", 0.028, 0.3103, 0.0937], ["Ti", 0.0228, 0.7358, 0.7646], ["O", 0.1065, 0.6148, 0.1066], ["Ta", 0.2348, 0.5989, 0.321], ["O", 0.5635, 0.5922, 0.5], ["Ta", 0.7898, 0.8656, 0.4874], ["O", 0.3993, 0.8551, 0.0979], ["O", 0.9024, 0.7111, 0.1434], ["O", 0.6649, 0.1474, 0.7902], ["Ta", 0.9917, 0.9525, 0.3424], ["O", 0.4565, 0.3392, 0.5761], ["O", 0.7435, 0.2543, 0.6219], ["Ti", 0.4935, 0.6589, 0.7693], ["O", 0.3277, 0.6, 0.45], ["N", 0.9232, 0.9684, 0.5009], ["O", 0.5684, 0.9555, 0.7769], ["O", 0.0909, 0.4967, 0.7088], ["O", 0.6612, 0.4111, 0.3875], ["O", 0.2753, 0.4798, 0.22], ["O", 0.0863, 0.0552, 0.6529], ["Ti", 0.4442, 0.6901, 0.4889], ["O", 0.5029, 0.0164, 0.9634], ["O", 0.0496, 0.1466, 0.0667], ["O", 0.9389, 0.3567, 0.7283], ["Ti", 0.6989, 0.8828, 0.7416], ["Ti", 0.2033, 0.5074, 0.067], ["Ta", 0.7116, 0.5507, 0.448], ["N", 0.4203, 0.7518, 0.6363], ["N", 0.0115, 0.4045, 0.9626], ["O", 0.7527, 0.3322, 0.8749], ["O", 0.2754, 0.7383, 0.2632], ["O", 0.4808, 0.795, 0.3819], ["N", 0.7402, 0.9918, 0.6183], ["O", 0.373, 0.1032, 0.4311], ["Ti", 0.9559, 0.4789, 0.6307]]}, "run_times": ["r²SCAN and HSE06 on the channel's crystal in our DFT code (8 atoms): 64 s on 16 vCPUs (AMD EPYC).", "melt and quench of the insulator on the channel with PET-MAD, 10 runs (256 atoms): 622 to 1,309 s each on 16 vCPUs (AMD EPYC, Intel Xeon).", "r²SCAN relaxation of the stack in our DFT code, 10 runs (256 atoms): 350 to 679 s each on 16 vCPUs (AMD EPYC, Intel Xeon).", "melt, quench and vibrations of the glass with PET-MAD, on its energy's gradient, 6 runs (109 atoms): 3,675 to 4,419 s each on 4 vCPUs (AMD EPYC).", "r²SCAN relaxation of the glass in our DFT code, 6 runs (109 atoms): 153 to 516 s each on 16 vCPUs (AMD EPYC, Intel Xeon).", "levels of the glass in our DFT code, once with HSE06 and twice with dielectric-dependent PBE0, 6 runs (109 atoms): 297 to 868 s each on 16 vCPUs (AMD EPYC, Intel Xeon)."]}